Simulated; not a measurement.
{"formula": "Ca3(BH4)3(BO3)", "space_group": "Cmc2_1", "property": "effective masses", "method": {"name": "r²SCAN without spin–orbit coupling or phonons, as the bare bands' conductivity masses, averaged over each edge's carriers at 300 K", "program": "The DFT code and BoltzTraP2 26.3.1", "known_error": "In our tests against HSE06 with spin–orbit coupling, r²SCAN's mean masses were 8% off for the electrons of 12 semiconductors and 13% off for the holes of nine, which were mostly too light."}, "notes": ["A carrier's mass is the harmonic mean over directions.", "The distance to the next band is the least at one k-point, among the states within 0.1 eV of the edge.", "The remaining notes are on the crystal's structure and ground state.", "The gap in r²SCAN is typically 20 to 30% too narrow, by our tests."], "structure": {"cell": {"a": 8.937, "b": 7.999, "c": 11.748}, "sites": [["Ca", "4a", 0, 0.0793, 0], ["Ca", "8b", 0.2318, 0.2217, 0.2684], ["H", "4a", 0, 0.3508, 0.7928], ["H", "4a", 0, 0.4105, 0.3339], ["H", "8b", 0.1088, 0.4879, 0.1932], ["H", "8b", 0.1245, 0.2405, 0.4523], ["H", "8b", 0.1623, 0.3356, 0.979], ["H", "8b", 0.1799, 0.1238, 0.5945], ["H", "8b", 0.2442, 0.3575, 0.5643], ["B", "4a", 0, -0.001, 0.7758], ["B", "4a", 0, 0.4931, 0.754], ["B", "8b", 0.2235, 0.2213, 0.5216], ["O", "4a", 0, 0.1233, 0.1932], ["O", "8b", 0.1329, 0.0485, 0.8241]], "relaxed_in": "r²SCAN", "starting_structure": "a calculated one from the Materials Project"}, "values": {"electron_mass_mₑ": 0.96, "electron_masses_by_direction_mₑ": {"along c": 0.71, "along a": 0.95, "along b": 1.5}, "electron_density_of_states_mass_mₑ": 0.98, "effective_density_of_conduction_states_at_300_K_per_cm3": 2.4e+19, "conduction_bottom_at": "Γ", "distance_to_the_next_conduction_band_eV": 0.42, "hole_mass_mₑ": 2.9, "hole_masses_by_direction_mₑ": {"along a": 1.6, "along b": 4.3, "along c": 5.5}, "hole_density_of_states_mass_mₑ": 3.1, "effective_density_of_valence_states_at_300_K_per_cm3": 1.4e+20, "valence_top_at": "Γ", "distance_to_the_next_valence_band_eV": 0.0}, "ground_state": {"method": "r²SCAN", "program": "dft", "energy_above_hull_meV_per_atom": 0, "magnetic_order": "none"}, "run_times": {"this_property": ["r²SCAN single point with band energies, 6 runs (44 atoms, 32 k-points): from 17 s (bands at 26 k-points) to 57 s (bands at 320 k-points) on 16 vCPUs (AMD EPYC), summing to 3.5 min.", "BoltzTraP2, band interpolation and Boltzmann transport (44 atoms, 4 bands, 328 irreducible k-points): 11 s on 4 vCPUs (AMD EPYC).", "Together these used 56 vCPU-minutes."]}}